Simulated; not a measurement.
{"formula": "MgZrN2", "space_group": "Pnma", "property": "phonon spectrum", "method": {"name": "harmonic phonons by finite displacements in r²SCAN", "program": "The DFT code for the forces and phonopy 4.13 for the interpolation, with our own scripts for the force constants and sums", "known_error": "In our tests of r²SCAN on insulators without moments, the highest optical frequency at Γ, without any longitudinal shift, was typically 1.3% from the measured one (91 crystals) and the entropy at 298 K 1.2% (62), with nine in ten within about 6 and 4%, but one soft polar mode was 30% too low."}, "notes": ["The force constants are from frozen waves at 8 distinct wavevectors, on a superlattice that is at least 8 Å across.", "The LO–TO splitting is from Born charges and ε∞ found by perturbation theory with r²SCAN.", "The optical frequencies at Γ are without the shift of the longitudinal modes.", "On a superlattice under 10 Å across the displacements may be off by 5% or more, since it has few of the long waves on which they rest.", "The sums over the modes are given whether or not the crystal survives to each temperature, and leave out anharmonicity and thermal expansion.", "An instability between the calculated wavevectors could be missed, as could a weak one to a uniform strain.", "The Debye temperature is that of a Debye spectrum with the same mean frequency, and can lie far from the usual one, which rests on the sound waves.", "The dispersion's lines are in the reciprocal axes of the conventional cell, and run from Γ up to the wave that doubles the primitive cell. A point with * is interpolated, which is least sure for the lowest branches, and can make a real mode imaginary. At ζ = 0 the longitudinal modes have their shift for that direction. On a superlattice under 10 Å across, a low mode with * can be off by half or more, as one was in our test of HfVGe.", "Wavevectors q are in the reciprocal axes of the conventional cell.", "The remaining notes are on the crystal's structure and ground state.", "The gap in r²SCAN is typically 20 to 30% too narrow, by our tests."], "caution": "The crystal's structure or ground state is in some doubt; see the notes after the results.", "structure": {"cell": {"a": 6.426, "b": 4.468, "c": 7.4}, "sites": [["Mg", "4c", 0.0786, 0.25, 0.119], ["Zr", "4c", 0.0893, 0.25, 0.6308], ["N", "4c", 0.4172, 0.25, 0.6302], ["N", "4c", 0.4194, 0.25, 0.1154]], "relaxed_in": "r²SCAN", "starting_structure": "a calculated one from the Materials Project"}, "values": {"has_imaginary_modes": false, "highest_frequency_cm-1": 769, "optical_frequencies_at_gamma_cm-1": [102, 140, 147, 158, 190, 207, 224, 231, 257, 275, 280, 281, 281, 303, 314, 317, 326, 328, 329, 331, 333, 333, 364, 396, 398, 417, 420, 425, 435, 453, 466, 487, 487, 517, 536, 541, 558, 560, 561, 573, 597, 602, 643, 721, 735], "highest_longitudinal_frequency_at_gamma_cm-1": 769, "frequencies_at_zone_boundary_cm-1": {"q = (1/2, 0, 0)": [64, 64, 107, 107, 111, 111, 178, 178, 195, 195, 259, 259, 265, 265, 295, 295, 301, 301, 317, 317, 330, 330, 341, 341, 349, 349, 367, 367, 405, 405, 448, 448, 480, 480, 503, 503, 518, 518, 539, 539, 558, 558, 609, 609, 681, 681, 756, 756], "q = (0, 0, 1/2)": [69, 69, 104, 104, 137, 137, 185, 185, 197, 197, 261, 261, 265, 265, 293, 293, 301, 301, 311, 311, 321, 321, 335, 335, 349, 349, 379, 379, 423, 423, 460, 460, 469, 469, 471, 471, 542, 542, 559, 559, 565, 565, 592, 592, 668, 668, 749, 749], "q = (1/2, 0, 1/2)": [96, 96, 119, 119, 120, 120, 189, 189, 190, 190, 244, 244, 272, 272, 291, 291, 295, 295, 321, 321, 327, 327, 335, 335, 367, 367, 372, 372, 385, 385, 441, 441, 494, 494, 497, 497, 518, 518, 533, 533, 564, 564, 610, 610, 691, 691, 749, 749], "q = (0, 1/2, 1/2)": [133, 133, 150, 150, 171, 171, 210, 210, 227, 227, 249, 249, 281, 281, 293, 293, 298, 298, 313, 313, 352, 352, 368, 368, 390, 390, 397, 397, 420, 420, 486, 486, 510, 510, 514, 514, 517, 517, 548, 548, 556, 556, 613, 613, 713, 713, 748, 748], "q = (0, 1/2, 0)": [142, 142, 153, 153, 183, 183, 196, 196, 230, 230, 240, 240, 275, 275, 279, 279, 287, 287, 317, 317, 370, 370, 375, 375, 393, 393, 399, 399, 424, 424, 483, 483, 510, 510, 511, 511, 524, 524, 552, 552, 578, 578, 584, 584, 707, 707, 748, 748], "q = (1/2, 1/2, 1/2)": [150, 150, 150, 150, 185, 185, 185, 185, 239, 239, 239, 239, 266, 266, 266, 266, 334, 334, 334, 334, 350, 350, 350, 350, 379, 379, 379, 379, 448, 448, 448, 448, 513, 513, 513, 513, 534, 534, 534, 534, 593, 593, 593, 593, 738, 738, 738, 738], "q = (1/2, 1/2, 0)": [156, 156, 156, 156, 188, 188, 188, 188, 227, 227, 227, 227, 266, 266, 266, 266, 332, 332, 332, 332, 339, 339, 339, 339, 398, 398, 398, 398, 441, 441, 441, 441, 517, 517, 517, 517, 545, 545, 545, 545, 580, 580, 580, 580, 737, 737, 737, 737]}, "dispersion_cm-1": {"(ζ, 0, 0)": {"ζ = 0": [0, 0, 0, 102, 140, 147, 158, 190, 207, 224, 231, 257, 275, 280, 281, 281, 303, 314, 317, 326, 328, 329, 331, 333, 333, 364, 396, 398, 417, 425, 432, 435, 453, 466, 487, 506, 517, 536, 541, 558, 560, 561, 597, 602, 637, 721, 735, 769], "ζ = 1/4*": [36, 65, 87, 91, 130, 131, 134, 191, 202, 231, 243, 261, 269, 274, 274, 294, 297, 310, 311, 325, 329, 333, 335, 336, 338, 362, 380, 393, 400, 411, 439, 457, 466, 470, 485, 507, 524, 531, 538, 552, 553, 561, 602, 606, 652, 707, 745, 765], "ζ = 1/2": [64, 64, 107, 107, 111, 111, 178, 178, 195, 195, 259, 259, 265, 265, 295, 295, 301, 301, 317, 317, 330, 330, 341, 341, 349, 349, 367, 367, 405, 405, 448, 448, 480, 480, 503, 503, 518, 518, 539, 539, 558, 558, 609, 609, 681, 681, 756, 756]}, "(0, ζ, 0)": {"ζ = 0": [0, 0, 0, 102, 140, 147, 158, 190, 207, 224, 257, 275, 280, 281, 281, 284, 303, 314, 317, 328, 329, 331, 333, 333, 364, 396, 398, 417, 420, 425, 435, 453, 454, 466, 487, 517, 536, 541, 558, 560, 561, 573, 597, 602, 643, 697, 721, 735], "ζ = 1/4*": [92, 93, 140, 141, 144, 170, 187, 195, 201, 209, 243, 250, 266, 282, 288, 300, 301, 306, 329, 345, 347, 350, 354, 357, 363, 388, 393, 396, 428, 431, 459, 462, 467, 492, 494, 528, 533, 551, 555, 558, 563, 575, 592, 595, 663, 709, 730, 739], "ζ = 1/2": [142, 142, 153, 153, 183, 183, 196, 196, 230, 230, 240, 240, 275, 275, 279, 279, 287, 287, 317, 317, 370, 370, 375, 375, 393, 393, 399, 399, 424, 424, 483, 483, 510, 510, 511, 511, 524, 524, 552, 552, 578, 578, 584, 584, 707, 707, 748, 748]}, "(0, 0, ζ)": {"ζ = 0": [0, 0, 0, 102, 140, 147, 159, 190, 207, 224, 231, 257, 275, 280, 281, 281, 303, 314, 321, 326, 328, 329, 331, 333, 333, 364, 396, 398, 417, 420, 425, 449, 453, 477, 487, 487, 517, 541, 558, 560, 561, 573, 597, 602, 643, 685, 735, 759], "ζ = 1/4*": [32, 59, 74, 113, 126, 131, 181, 192, 204, 207, 241, 259, 273, 275, 285, 292, 299, 306, 314, 321, 322, 328, 333, 336, 339, 366, 370, 398, 408, 442, 442, 445, 453, 475, 482, 483, 526, 548, 554, 560, 561, 573, 594, 596, 652, 680, 740, 757], "ζ = 1/2": [69, 69, 104, 104, 137, 137, 185, 185, 197, 197, 261, 261, 265, 265, 293, 293, 301, 301, 311, 311, 321, 321, 335, 335, 349, 349, 379, 379, 423, 423, 460, 460, 469, 469, 471, 471, 542, 542, 559, 559, 565, 565, 592, 592, 668, 668, 749, 749]}}, "density_of_states": {"bin_width_cm-1": 40, "percent_of_modes": [0, 1, 3, 7, 6, 5, 9, 9, 10, 9, 4, 6, 6, 9, 5, 3, 1, 3, 5, 0]}, "mean_frequency_cm-1": 385, "mean_frequency_by_element_cm-1": {"Mg": 309, "Zr": 231, "N": 500}, "debye_temperature_of_the_mean_frequency_K": 739, "widest_gap_cm-1": 24, "branch_groups": [{"branches": 44, "range_cm-1": [0, 613], "kinetic_energy_percent": {"N": 46, "Mg": 27, "Zr": 27}}, {"branches": 4, "range_cm-1": [637, 769], "kinetic_energy_percent": {"N": 94}}], "zero_point_energy_meV_per_atom": 71.6, "vibrational_free_energy_meV_per_atom": {"50 K": 72, "100 K": 71, "200 K": 64, "298 K": 51, "600 K": -25, "1000 K": -180}, "vibrational_entropy_J_per_K_mol_atoms": {"50 K": 0.6, "100 K": 2.9, "200 K": 9.7, "298 K": 16.2, "600 K": 31.0, "1000 K": 43.1}, "isochoric_heat_capacity_J_per_K_mol_atoms": {"50 K": 1.5, "100 K": 5.9, "200 K": 14.1, "298 K": 18.5, "600 K": 23.0, "1000 K": 24.2}, "isochoric_specific_heat_at_298_K_J_per_g_K": 0.516, "mean_on_site_force_constant_N_per_m": {"Mg": 147, "Zr": 369, "N": 223}, "rms_displacement_along_one_axis_at_298_K_Å": {"Mg": 0.073, "Zr": 0.059, "N": 0.07}, "rms_displacement_along_one_axis_at_0_K_Å": {"Mg": 0.05, "Zr": 0.032, "N": 0.053}, "rms_displacement_by_axis_at_298_K_Å": {"Mg": {"a": 0.076, "b": 0.068, "c": 0.075}, "Zr": {"a": 0.059, "b": 0.057, "c": 0.061}, "N": {"a": 0.073, "b": 0.065, "c": 0.073}}}, "ground_state": {"method": "r²SCAN", "program": "dft", "energy_above_hull_meV_per_atom": 41, "magnetic_order": "none"}, "notes_on_the_results": {"notes": ["The zone's boundary is listed only where a wave doubles the cell. The softest mode there has 68% of its kinetic energy on Zr, 20% on N and 12% on Mg, and moves the atoms mostly along c.", "The remaining notes are on the crystal's structure and ground state.", "The crystal lies 41 meV per atom above another structure of this formula, one from the Materials Project in space group I4_1/amd."]}, "run_times": {"this_property": ["r²SCAN single point (16 atoms, 128 k-points): 24 s on 4 vCPUs (AMD EPYC).", "r²SCAN single point, 64 runs: from 12 s (16 atoms, 128 k-points) to 35 s (32 atoms, 64 k-points) on 16 vCPUs (AMD EPYC), summing to 25 min.", "r²SCAN DFPT permittivity and Born charges with their ground state (16 atoms, 72 k-points, further k-points of its own for the field's response): 39 s on 16 vCPUs (AMD EPYC).", "phonopy, phonon spectrum and thermal properties from given force constants (16 atoms): 8 s on 4 vCPUs (Intel Xeon).", "phonopy, phonon density of states from given force constants (16 atoms): 3 s on 4 vCPUs (Intel Xeon).", "phonopy, phonon dispersion from given force constants (16 atoms): 2 s on 4 vCPUs (Intel Xeon).", "Together these used 6.9 vCPU-hours."]}}